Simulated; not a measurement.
{"formula": "NiCu3Au4", "space_group": "Pmmm", "property": "relaxed structure and formation energy", "method": {"name": "r²SCAN", "program": "our DFT code", "known_error": "On alloys and other crystals with few anions or none in our tests, it missed measured formation enthalpies by 0.05 eV per atom and volumes by 1.5% on average. Its competing phases and elements may have used any of our builds. Put on one zero, their energies agreed within 0.13 meV per atom in nine of ten, but about one magnetic run in fifty ended in another state."}, "notes": ["A learned potential took the relaxation's first steps, and DFT finished it. No distortion of lower symmetry was looked for, except any that an order of spins or orbitals brings, so the crystal may be unstable against one.", "The values with spin–orbit coupling rest on a further run, with no atom moved. All the others leave it out. In our tests on six compounds, our DFT code and VASP differed by 0.01 eV per atom on average in the coupling's effect on the formation energy.", "The hull is built from a list of measured and predicted phases of these elements, in the same method. Most of those were relaxed by a learned potential and then loosely by DFT, which in a few left the potential's cell as it was.", "In our tests the cohesive energies of 22 transition metals missed by 0.4 eV per atom on average, and a compound carries its elements' errors in proportion.", "The states at the Fermi level are averaged over about 0.1 eV.", "A label such as Cu1 counts that element's sites, in the structure's order.", "The formation energy is relative to ferromagnetic fcc Ni, fcc Cu and fcc Au.", "Our list of phases has no other structure of this formula, so none was compared."], "values": {"formation_energy_eV_per_atom": -0.009, "energy_above_hull_meV_per_atom": 36, "cohesive_energy_eV_per_atom": 3.76, "band_gap_eV": 0.0, "states_at_fermi_level_per_eV_per_atom": 0.39, "unenhanced_sommerfeld_coefficient_mJ_per_K2_per_mol_of_atoms": 0.93, "density_g_per_cm3": 15.0, "volume_Å3_per_atom": 14.35, "magnetic_order": "none", "formation_energy_with_spin_orbit_eV_per_atom": -0.025, "band_gap_with_spin_orbit_eV": 0.0, "states_at_fermi_level_with_spin_orbit_per_eV_per_atom": 0.41, "dimensions_of_bonding": 3, "is_polar": false, "nearest_neighbours_Å": {"Cu–Au": 2.65, "Ni–Au": 2.66}, "neighbours": {"Ni": "8 Au (4 at 2.66 and 4 at 2.67 Å) and 4 Cu at 2.89 Å [cuboctahedron]", "Cu1": "8 Au (4 at 2.67 and 4 at 2.68 Å) and 4 Cu at 2.92 Å [cuboctahedron]", "Cu2": "8 Au (2 at 2.65, 4 at 2.67 and 2 at 2.69 Å), 2 Ni at 2.89 Å and 2 Cu at 2.92 Å [cuboctahedron]", "Au1": "4 Cu at 2.65 Å, 4 Ni at 2.67 Å and 4 Au at 2.89 Å [cuboctahedron]", "Au2": "8 Cu (4 at 2.67 and 4 at 2.69 Å) and 4 Au at 2.91 Å [cuboctahedron]", "Au3": "2 Ni at 2.66 Å, 6 Cu (4 at 2.67 and 2 at 2.68 Å) and 4 Au (2 at 2.89 and 2 at 2.91 Å) [cuboctahedron]"}, "shortest_distances_of_other_pairs_Å": {"Ni–Ni": 3.41}, "lowest_mixture_of_other_formulas": [{"formula": "Cu2Au3", "space_group": "I4/mmm", "share_of_atoms": 0.625, "formation_energy_eV_per_atom": -0.05, "structure_is_from": "Alexandria"}, {"formula": "CuAu", "space_group": "P4/mmm", "share_of_atoms": 0.25, "formation_energy_eV_per_atom": -0.055, "structure_is_from": "the Materials Project"}, {"formula": "Ni", "share_of_atoms": 0.125}], "energy_above_that_mixture_meV_per_atom": 36}, "structure": {"cell": {"a": 3.405, "b": 4.105, "c": 8.214}, "sites": [["Ni", "1a", 0, 0, 0], ["Cu", "1c", 0, 0, 0.5], ["Cu", "2r", 0, 0.5, 0.247], ["Au", "1f", 0.5, 0.5, 0], ["Au", "1h", 0.5, 0.5, 0.5], ["Au", "2s", 0.5, 0, 0.2481]], "relaxed_in": "r²SCAN", "before_relaxation": {"source": "a calculated one from the Alexandria database", "space_group": "Pmmm", "cell": {"a": 3.536, "b": 4.108, "c": 8.222}, "sites": [["Ni", "1a", 0, 0, 0], ["Cu", "1c", 0, 0, 0.5], ["Cu", "2r", 0, 0.5, 0.2471], ["Au", "1f", 0.5, 0.5, 0], ["Au", "1h", 0.5, 0.5, 0.5], ["Au", "2s", 0.5, 0, 0.2484]]}}, "notes_on_the_results": {"notes": ["No lower state came from starting with parallel or opposed spins. The first, coarse run had moments, which died in the relaxation."]}, "run_times": {"relaxation_and_ground_state": ["The learned potential PET-OMat, first guess at the structure, which DFT may not use (8 atoms): 8 s on 4 vCPUs (AMD EPYC).", "Our DFT code, r²SCAN single point, 9 runs (8 atoms): from 10 s (320 k-points, light settings) to 26 s (294 k-points, spin-polarised, light settings) on 4 vCPUs (AMD EPYC), summing to 2.5 min.", "Our DFT code, r²SCAN single point, 5 runs (16 atoms, spin-polarised, light settings): from 14 s (147 k-points) to 20 s (160 k-points) on 16 vCPUs (AMD EPYC), summing to 81 s.", "Our DFT code, r²SCAN relaxation, 3 runs (8 atoms): from 18 s (770 k-points, 7 steps) to 25 s (336 k-points, spin-polarised, 10 steps) on 16 vCPUs (AMD EPYC), summing to 67 s.", "Our DFT code, r²SCAN single point with band energies (8 atoms, 360 k-points, bands at 304 k-points): 12 s on 16 vCPUs (AMD EPYC).", "Our DFT code, r²SCAN single point with density of states (8 atoms, 216 k-points, 1,728-point k-mesh for the density of states): 10 s on 16 vCPUs (AMD EPYC).", "Our DFT code, r²SCAN+SOC single point with density of states (8 atoms, 216 k-points, 1,728-point k-mesh for the density of states): 32 s on 16 vCPUs (AMD EPYC).", "Together these used 64 vCPU-minutes."]}}